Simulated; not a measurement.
{"formula": "Sc4MgAg3", "space_group": "Pmmm", "property": "optical response and colour of a metal", "method": {"name": "r²SCAN", "program": "dft", "known_error": "In our tests on 21 metals, its reflectance near 633 nm missed the measured one by 4 percentage points in the median, but by 19 to 28 in copper, TiN and AuAl₂, and in an earlier test by 38 in VN."}, "notes": ["The spectrum is that of independent particles, without local fields or spin–orbit coupling. The free electrons' damping isn't calculated, but taken as 0.1 eV. The transitions between bands are smeared by 0.1 eV, and their lifetimes, which would smooth peaks and dips, are left out.", "A reflectance is a flat surface's at normal incidence, and the colour is that of its mirror reflection in daylight. They and ε are means over polarisations. The film is free-standing and has that mean ε, and the sunlight is AM1.5G. The sphere is far smaller than the wavelength, and a value for a range is a mean over photon energy.", "r²SCAN puts the filled d bands of Ag too high, so any transitions from them begin too low, in a true metal by some tenths of an eV.", "The lowest plasmon is taken as the first energy at which ε₁ rises through zero with an ε₂ under 2, or under 5 if that zero is sharp. The strongest peak of energy loss can lie far higher. Over 8 eV ε₁ often grazes zero, so the plasmon can be many eV wide, and another zero could have counted. Its energy hasn't been tested against measurement."], "values": {"unscreened_plasma_energy_of_free_electrons_eV": 3.81, "least_unscreened_plasma_energy_over_polarisations_eV": 3.48, "polarisation_of_plasmon_and_onset": "along a", "lowest_plasmon_eV": 11.11, "interband_onset_eV": null, "reflectance_percent": {"450 nm": 44, "550 nm": 43, "633 nm": 49, "650 nm": 50}, "permittivity_at_633_nm": {"ε1": -2.7, "ε2": 10}, "interband_ε2": {"0.5 eV": 81, "0.75 eV": 30, "1 eV": 18, "1.25 eV": 14, "1.5 eV": 12, "2 eV": 10, "3 eV": 8.1, "5 eV": 6.1}, "plasmonic_quality_−ε1/ε2_at_633_nm": 0.26, "colour_CIELAB": {"L*": 72, "a*": 4, "b*": 1, "C*": 4}, "sunlight_absorbed_by_an_opaque_piece_percent": 43, "daylight_through_a_10_nm_film_percent": 41, "width_of_hyperbolic_range_eV": 0.0, "absorption_of_a_small_sphere_in_water_um2_per_um3": {"400 to 700 nm": 26, "700 to 1350 nm": 9.1}, "mean_interband_ε2_from_800_to_2500_nm": 25}, "structure": {"cell": {"a": 3.464, "b": 4.877, "c": 9.74}, "sites": [["Sc", "1a", 0, 0, 0], ["Sc", "1c", 0, 0, 0.5], ["Sc", "2r", 0, 0.5, 0.26], ["Mg", "1f", 0.5, 0.5, 0], ["Ag", "1h", 0.5, 0.5, 0.5], ["Ag", "2s", 0.5, 0, 0.2409]], "relaxed_in": "r²SCAN", "starting_structure": "a calculated one from the Alexandria database"}, "ground_state": {"method": "r²SCAN", "program": "dft", "energy_above_hull_meV_per_atom": 10, "magnetic_order": "none"}, "notes_on_the_results": {"notes": ["The free electrons' plasma energy is 3.81 eV (4.3 along a, 3.5 along b and 3.5 along c). The plasmon is given for light polarised along a, where the crystal conducts best. That polarisation's ε₁ first rises through zero at 2.08 eV, but with an ε₂ of 10 that is too damped to count as a plasmon. The lowest zero that is sharp, or has little loss, is the plasmon at 11.11 eV.", "Up to 8 eV, the mean ε₂ of the transitions between bands has a local peak of 12 at 6.3 eV. For light polarised along a, the ε₂ of the transitions between bands is already over 1 at 0.3 eV, the lowest energy that is looked at, so no onset is given. A clear window, in which it stays under 1 just above the plasmon, is looked for only where the plasmon lies under 5 eV.", "At 633 nm, depending on the polarisation, it reflects 44% along a, 50% along b and 53% along c, a contrast of 9 points.", "Between 0.5 and 5 eV, a small sphere of it in water absorbs with its most prominent peak at 3.88 eV, where its cross-section for each volume is 66 μm² per μm³ and ε is −0.79 + 4.3i for the polarisation that absorbs most. The sphere's plasmon needs ε₁ near −3.5 and a small ε₂.", "From 2.09 eV to 2.33 eV, ε₁ is negative for one polarisation and positive for another, and that is the widest of several such stretches. But to count as hyperbolic it has to be larger in size than ε₂ in both, and no such range is 0.05 eV wide. Within that stretch it comes nearest at 2.16 eV, where ε is 0.29 + 10i along a, −1.4 + 9.0i along b and −2.5 + 9.4i along c."]}, "run_times": {"this_property": ["r²SCAN single point with independent-particle optics (8 atoms, 378 k-points, 189-point k-mesh for the optics, 126 bands, k·p interpolation between the k-points): 69 s on 4 vCPUs (AMD EPYC)."]}}